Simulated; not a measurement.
{"formula": "TiV4Cr", "space_group": "P4/mmm", "property": "magnetic ordering temperature, exchange couplings and magnons", "method": {"name": "r²SCAN linear response, with a classical Monte Carlo", "program": "The DFT code and UppASD 6.0.2"}, "notes": ["The spins are turned slightly, with all the electrons free to relax, and the energy is mapped on E = −Σ J e·e over pairs of unit vectors, so a positive J favours parallel spins.", "The model leaves out anisotropy, which can hold a collinear order against a small gain.", "The Curie–Weiss temperature is much rougher than an ordering temperature, and can have the wrong sign where couplings compete.", "A coupling's neighbours are the number of such pairs that an atom of its first site has, on average.", "An element's sites are numbered as they come in the structure.", "The remaining notes are on the crystal's structure and ground state.", "r²SCAN can give a metal moments that are too large, or that the real one lacks, and can choose the wrong order.", "r²SCAN's large moments on V made several metals' volumes over 5% too large in our tests."], "caution": "The crystal's structure or ground state is in some doubt; see the notes after the results.", "values": {"curie_temperature_K": null, "mean_field_temperature_K": null, "curie_weiss_temperature_K": -849, "model_keeps_the_order": false, "magnon_bandwidth_meV": null, "mean_spins_with_what_they_induce_μB": {"V1": 0.84, "V2": 2.17, "Cr": 1.37}, "chief_couplings": [{"pair": "V1–Cr", "distance_Å": 2.55, "neighbours": 4, "spins": "opposed", "J_meV": -37.8}, {"pair": "V1–V2", "distance_Å": 2.65, "neighbours": 2, "spins": "parallel", "J_meV": -15.7}, {"pair": "V1–V2", "distance_Å": 2.65, "neighbours": 2, "spins": "opposed", "J_meV": -11.4}, {"pair": "V1–V1", "distance_Å": 2.8, "neighbours": 1, "spins": "parallel", "J_meV": -10.2}, {"pair": "V1–V1", "distance_Å": 3.02, "neighbours": 4, "spins": "parallel", "J_meV": -9.2}, {"pair": "V2–Cr", "distance_Å": 2.97, "neighbours": 0.5, "spins": "parallel", "J_meV": 7.0}, {"pair": "V2–Cr", "distance_Å": 2.97, "neighbours": 0.5, "spins": "opposed", "J_meV": 4.6}, {"pair": "V2–V2", "distance_Å": 3.02, "neighbours": 4, "spins": "opposed", "J_meV": -59.1}, {"pair": "V2–V2", "distance_Å": 3.37, "neighbours": 1, "spins": "opposed", "J_meV": -39.0}, {"pair": "V2–V2", "distance_Å": 4.52, "neighbours": 4, "spins": "parallel", "J_meV": 11.0}, {"pair": "V2–V2", "distance_Å": 5.93, "neighbours": 0.5, "spins": "parallel", "J_meV": -8.8}, {"pair": "V2–V2", "distance_Å": 5.93, "neighbours": 0.5, "spins": "parallel", "J_meV": 1.7}]}, "structure": {"cell": {"a": 3.016, "c": 9.298}, "sites": [["Ti", "1a", 0, 0, 0], ["V", "2g", 0, 0, 0.3494], ["V", "2h", 0.5, 0.5, 0.181], ["Cr", "1d", 0.5, 0.5, 0.5]], "relaxed_in": "r²SCAN", "starting_structure": "a calculated one from the Alexandria database"}, "ground_state": {"method": "r²SCAN", "program": "dft", "energy_above_hull_meV_per_atom": null, "magnetic_order": "ferrimagnetic", "kind_of_order_is_decided_in_this_method": false}, "notes_on_the_results": {"notes": ["In this calculation it is a metal. The moment on Ti (0.11 μB) counts as induced, and not as a spin. Induced moments are by Hirshfeld's partitioning.", "All of one atom's couplings add up to: V1 +80.4, V2 +289, Cr +281 meV. In such a sum each counts as positive where it favours this order. The model fades them out between 12 and 24 Å, and each sum is of the faded ones, though the chief couplings are given whole. Pairs that the crystal's symmetry relates have different couplings in this order, which no Heisenberg model on a rigid lattice would give. The couplings are therefore averaged, and then add up to: V1 +91.7, V2 +300, Cr +281 meV. In the model, parallel spins lie 231 meV per spin above this order, with the structure held.", "Cooled in UppASD, the model ends in a spiral or canted state, 0.73 meV per spin below this order. That gain is 0.7% of the cooled state's energy. In that state the V1–V2 pairs at 2.65 Å that are parallel in this order have a mean cosine of −0.06, and the V1–V2 pairs at 2.65 Å that are opposed in this order have a mean cosine of −0.06. That is for the averaged couplings. With those that were calculated, a small turn lowers this order's energy.", "In a classical Monte Carlo (UppASD) the cooled state orders at 655 K, against 1160 K in mean field. Since that state isn't the collinear order that was calculated, neither of its temperatures is given as a value. Couplings from small turns may not hold so far from the calculated order, so they suggest only that turning some spins would lower it. In one direction its order has next to no stiffness, since its layers or chains are hardly coupled or since couplings cancel, and a lone layer or chain of such spins never quite orders. So the Monte Carlo's figure is only an estimate: the temperature at which the order spreads across the finite sample that was simulated, or across one of its layers. Whether and where the real crystal orders would depend on its anisotropy and on quantum fluctuations, which are left out. In a ferrimagnet the Curie–Weiss temperature describes only the susceptibility far above the transition, and says little about the transition itself.", "The response is on a k-mesh of 512 points, with a smearing of 0.1 eV.", "A metal's distant couplings converge slowly. In our test on 142 metals of up to 16 atoms, by the force theorem, a k-mesh 1.5 times as fine, with the couplings faded out by 36 Å, changed the mean-field temperature by a median 1%. It changed those stiffnesses and magnon speeds that we would give as values by a median 3%, and one in ten by over 14%, and it reversed the order's stability against small turns in 9 of the metals.", "The remaining notes are on the crystal's structure and ground state.", "The energy above the hull isn't given, since it didn't pass our checks.", "The crystal's relaxation began in space group C2/m with 6 atoms in the primitive cell, and ended within 0.03 Å of the higher symmetry of space group P4/mmm.", "The magnetic order is undecided, since the lowest states are too close to rank with confidence."]}, "run_times": {"this_property": ["r²SCAN single point (12 atoms, 100 k-points, spin-polarised, light settings): 18 s on 4 vCPUs (AMD EPYC).", "r²SCAN single point with exchange couplings (12 atoms, 512 k-points, spin-polarised): 53 min on 16 vCPUs (Intel Xeon).", "UppASD, classical Heisenberg Monte Carlo temperature scan with the model's ground state (10 spins and 17,220 couplings per cell, supercells of some thousands of spins): 33 min on 4 vCPUs (AMD EPYC).", "Together these used 16 vCPU-hours."]}}